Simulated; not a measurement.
{"formula": "Rb2AgAs3Se6", "space_group": "P2_1/c", "property": "point defect", "of": {"defect": "Ag vacancy"}, "method": {"name": "r²SCAN+rVV10 supercell at one k-point, searched from several starting structures in PBEsol, corrected for its size, and set against HSE06's band edges", "program": "VASP 6.6.1, with our DFT code for the band edges and the permittivity, and pydefect 0.10.1 for the correction", "known_error": "This sort of defect wasn't checked systematically, but donors' levels deeper than 0.1 eV were 0.4 eV from measured ones on average, and anion vacancies' 0.6 eV, and localised holes were up to 0.8 eV too deep; formation energies were 0.5 eV off for Schottky and Frenkel pairs, nearly all in halides, and a like calculation of neutral oxygen vacancies was 0.8 eV off."}, "notes": ["Charges from +1 to −1 were calculated, in a supercell of 96 atoms whose images lie 14.9 Å apart. There, at one mean-value k-point, away from Γ, VASP relaxed seven defect structures with PBEsol, and then, with r²SCAN+rVV10, the best at each charge that the defect held. A relaxation stops, often at its first step in the second functional, once it is predicted to gain under 4 meV more in the first or 8 meV in the second, and that gain is counted. One that runs out of steps may have up to 50 meV left. The size correction (after Kumagai and Oba) uses a static permittivity of 8.1 to 10.9 by axis.", "The remaining notes are on the crystal's structure and ground state.", "r²SCAN+rVV10 puts Cu's and Ag's filled d levels too high, so such a compound's gap is typically 0.6 to 1.1 eV too narrow, and can close."], "caution": "Some of these results are doubtful; see the notes after them.", "values": {"host_band_gap_eV": 2.14, "stable_charges": [0, -1], "further_charges_may_be_stable": true, "transition_levels": [{"charges": "0/-1", "above_valence_band_eV": 0.58, "below_conduction_band_eV": 1.56, "kind": "hole localised at the defect"}], "formation_energy_with_fermi_level_at_valence_band_top_eV": {"0": 0.61, "-1": 1.19}, "formation_energy_with_fermi_level_in_mid_gap_eV": 0.12, "growth_for_these_energies": {"favours_the_defect": "most", "chemical_potentials_from_elements_at_0_K_eV": {"Ag": -0.35}, "in_equilibrium_with": ["solid RbAs₃Se₅ (structure by analogy)", "solid RbAsSe₃ (structure by analogy)", "solid Rb₃AsSe₄ from the Materials Project"]}, "opposite_growth": {"chemical_potentials_from_elements_at_0_K_eV": {"Ag": -0.04}, "in_equilibrium_with": ["elemental As", "solid RbAg₅Se₃ from the Materials Project"], "adds_to_formation_energy_eV": 0.31}, "unpaired_electrons": {"0": 1, "-1": 0}, "capture_of_a_carrier": {"charge_before": 0, "captures": "electron", "zero_phonon_line_eV": 1.56, "relaxation_energy_eV": 0.51, "mean_phonon_energy_meV": 15, "huang_rhys_factor": 34.0, "classical_barrier_to_nonradiative_capture_eV": 0.54, "emission_peak_if_radiative_eV": 1.05, "emission_width_at_300_K_eV": 0.39}}, "structure": {"cell": {"a": 12.712, "b": 7.702, "c": 18.233, "beta": 128.44}, "sites": [["Rb", "4e", 0.0799, 0.1105, 0.2328], ["Rb", "4e", 0.2763, 0.6299, 0.6104], ["Ag", "4e", 0.0285, 0.0057, 0.425], ["As", "4e", 0.2811, 0.0905, 0.6541], ["As", "4e", 0.3399, 0.5442, 0.3684], ["As", "4e", 0.3898, 0.1613, 0.5065], ["Se", "4e", 0.0858, 0.2358, 0.0505], ["Se", "4e", 0.1578, 0.6783, 0.231], ["Se", "4e", 0.2241, 0.1051, 0.9182], ["Se", "4e", 0.2531, 0.5832, 0.9567], ["Se", "4e", 0.3855, 0.2113, 0.8086], ["Se", "4e", 0.4567, 0.2354, 0.6606]], "relaxed_in": "r²SCAN+rVV10", "starting_structure": "a measured one from the Crystallography Open Database"}, "ground_state": {"method": "r²SCAN+rVV10", "program": "our DFT code", "energy_above_hull_meV_per_atom": 0, "magnetic_order": "none"}, "notes_on_the_results": {"notes": ["Aligned by the mean electrostatic potential, HSE06's valence-band top lies 0.30 eV below r²SCAN+rVV10's, and its conduction-band bottom 0.27 eV above r²SCAN+rVV10's, whose gap is 1.57 eV with the supercell's settings. Unless it is said below, a deep level stays put while those edges move, so its depth changes by that edge's shift.", "At the level (0/−1) the hole is localised on a pair of Se that were 4.28 Å apart. Its energy is taken from the orbital that it empties, in the distorted cell with that orbital filled, since r²SCAN would spread it out, and moves with the valence-band top from r²SCAN to HSE06. It isn't known whether the defect can turn positive.", "At a charge of −1, its 4 nearest Se (at first 2.63 to 2.77 Å away) move by up to 0.1 Å outwards and 0.3 Å inwards. At a charge of 0 the defect has the localised hole. It is shared by two Se, which close from 4.28 to 3.29 Å and hold 36% and 34% of its orbital.", "At a charge of +1 it or the atoms near it can rearrange, but the best such structure that was found seems to miss being stable by 0.56 eV (which isn't settled) where it comes nearest: its 4 nearest Se (at first 2.63 to 2.77 Å away) move by up to 0.1 Å outwards and 0.4 Å inwards.", "At a charge of 0 the defect can capture an electron from the conduction-band bottom, which frees 1.56 eV. The atoms then move, by 9.1 amu^½ Å in mass-weighted distance, and give 0.51 eV to phonons, so the emission peaks at 1.05 eV. Of that relaxation, 0.07 eV is the correction for the cell's size, mostly for the ions' polarisation beyond it. The motion and its forces are only those within the cell. By the forces that set off that motion, the phonons' mean energy is 15 meV, and so the Huang–Rhys factor is 34. That makes the band 0.21 eV wide at half its height in the cold, and 0.39 eV at 300 K. The two states' parabolas cross 0.54 eV up, which is the classical barrier to capture without light. Any error in HSE06's gap passes into these energies. Stiff modes rule the phonons' mean energy, so the Huang–Rhys factor is a lower bound. In our tests in GaN, this method's emission peaks were 0.15 to 0.9 eV too low.", "This method gives each carrier all of its band edge's move from r²SCAN to HSE06, or none of it, though a carrier may really take a part. Carriers in a wide orbital are given all of it, which raises the calculated state by 0.6 eV at a charge of +1, and may be too much. So the energy at a charge of +1 turns on that, and isn't settled.", "These numbers aren't settled, and are only for information. With the Fermi level at the valence-band top, the formation energy came out at 1.17 eV at a charge of +1.", "With the Fermi level less than 0.95 eV below the conduction-band bottom its energy is below zero, so it would form until it had pushed the Fermi level back."]}, "run_times": {"this_property": ["Our DFT code, r²SCAN single point, 2 runs (48 atoms): 16 s (12 k-points) and 36 s (32 k-points) on 16 vCPUs (Intel Xeon).", "Our DFT code, r²SCAN single point with band energies, 4 runs (48 atoms): from 36 s (18 k-points, bands at 4 k-points) to 1.9 min (12 k-points, bands at 43 k-points) on 16 vCPUs, summing to 4.4 min.", "Our DFT code, HSE06 single point with band energies (48 atoms, 4 k-points, bands at 3 k-points): 3.0 h on 32 vCPUs (Intel Xeon).", "Our DFT code, r²SCAN DFPT Γ-point phonons, permittivity and Born charges with their ground state (48 atoms, 12 k-points, further k-points of its own for the field's response): 9.8 min on 16 vCPUs (Intel Xeon).", "pydefect, finite-size charge corrections, 15 runs: 1 to 4 s each on 4 vCPUs, summing to 35 s.", "Its runs, timed or not, include those on the perfect crystal, and any on an element, but not those behind its hull of competing phases."]}}